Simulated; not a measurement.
{"what": "Modifying a surface, as before an etch: added N, on bare Mo(110)", "coverage": "6 N atoms in the cell, which is 7.2 per nm², or 1/2 for each (1×1) cell of the unreconstructed face", "series": "The coverage changes, through 1, 3, 4, 6, 9 and 12 in the cell.", "method": "Plane-wave PAW DFT in our DFT code, with a smooth cutoff centred on 570 eV, a shifted 4×4 mesh, a dipole correction, and Gaussian smearing of 0.2 eV, extrapolated to zero. Slabs and gases were relaxed in r²SCAN+rVV10. RPBE and rev-vdW-DF2 are single points on the r²SCAN+rVV10 structures and lattice, and of those only rev-vdW-DF2 has dispersion. The cell keeps the untreated lattice, so a modified layer can be strained. Energies have no zero-point, thermal or spin–orbit terms, and none is a barrier. Each slab's energy had a search for lower electronic states, spin-polarised ones included. Each gas is the lowest of a few shapes, in each functional's own lowest spin, which needn't be the measured ground state.", "starting_surface": "Mo₆₀, over 83.9 Å². The slab was cut from the bulk crystal, with 5 atomic layers. The lowest 2 are held at the bulk's places.", "search": "Basin hopping with short anneals, on the learned potentials PET-MAD-XS and PET-MAD-S (1.6), which have no spin, tried 9,904 structures, with the added atoms on the surface, in its bonds and beneath it. The lowest structures at a lower coverage (repeated at other sites) were also tried here, first on a learned potential. The surface's own atoms could move, but none was added or lost. A structure didn't count if a molecule had come off, if two like added atoms had bonded, if one lay among the held atoms, or if it stood over 6 Å above the starting top. DFT calculated 17 of them and relaxed 11, with PET-MAD-S choosing the optimiser's steps. DFT ranked them without spin, apart from the few that had a search for lower states, and then tried 3 of the others again with spin. The lowest in this cell needn't be the real surface's form, nor one that it can reach.", "known_errors": "This kind's check against measurements passed for structures, and missed for energies and levels. In r²SCAN+rVV10, 25 bond lengths of adatoms on metals, Si and Ge were off by a mean 1.3% (0.03 Å), and the commonest site was right in all 30 layers, though for I on Ni(100) the lowest structure was a rebuilt one, and not the measured overlayer. It overbound H, O, Cl and I on metals by a mean 12% of the bond to the free atom (0.41 eV in 14 cases, against a mark of 8%), and by 28% in the four with a halogen. On those 14, rev-vdW-DF2 erred by 12% and RPBE by 5%. They take the lowest calculated coverage, which can be below the measured one. In r²SCAN+rVV10, eight changes of a work function, ionisation energy or electron affinity were off by a mean 38% (0.51 eV, against a mark of 25%), and 11 of 12 measured signs were right. The largest error was 87% (2.6 eV), for O on diamond, where the search found a rebuilt layer that the real surface needn't have. Against nine measured enthalpies of reactions among main-group gases, the bare electronic energies were off by a mean 2% (0.16 eV) in r²SCAN+rVV10, 8% in RPBE, 5% in rev-vdW-DF2 and 2% in HSE06. Against four of tungsten's fluorides, which also lack spin–orbit coupling, r²SCAN+rVV10 overbound by a mean 7% (0.9 eV). Removal energies haven't been checked against measurements, and aren't etch rates. They can jump by several eV between coverages, with how well the hole heals. Of about 1,600 whose remaining atoms another calculation also reached, a fifth were over 10% lower with the rest in its lowest known form. RPBE's removal energies can be far below the others'. In one test each on Si, TiN and HfO₂, relaxing the slabs in RPBE at its own volume raised them by 1, 5 and 19% (up to 0.65 eV), which closed under a fifth of that difference. A second search, twice as hard and from another seed, ended over 0.05 eV a cell above or below the first in 3 of 78 plain overlayers, and in 33 of 76 rebuilt layers. Those 33 differed by a median 3% of the mean reaction energy (0.04 eV), and four by over 10%. On the same structures and one k-point, VASP differed from our DFT code by a mean 0.7% in both 173 reaction energies (0.01 eV) and 100 removal energies (0.03 eV). We relaxed two coverages of F on this face again in r²SCAN+rVV10, on a slab with two more free layers. That moved their mean energies from F₂ by under 1%, and their changes of the work function by at most 0.07 eV (3%).", "lowest_structure_in_r²SCAN+rVV10": "The added atoms lie on the surface, and break none of its back bonds.", "reaction_energies_eV (negative is downhill)": [{"reaction": "1/2 N₂(g) → N(surface)", "mean_from_the_starting_surface": {"r²SCAN+rVV10": -1.92, "RPBE": -1.32, "rev-vdW-DF2": -1.77}, "methods_on_its_sign": "they agree", "mean_from_4_to_6_in_the_cell": {"r²SCAN+rVV10": -1.71, "RPBE": -1.1, "rev-vdW-DF2": -1.56}}, {"reaction": "N(g) → N(surface)", "mean_from_the_starting_surface": {"r²SCAN+rVV10": -6.71, "RPBE": -6.37, "rev-vdW-DF2": -6.92}, "methods_on_its_sign": "they agree"}, {"reaction": "NH₃(g) → N(surface) + 3/2 H₂(g)", "mean_from_the_starting_surface": {"r²SCAN+rVV10": -0.92, "RPBE": -0.51, "rev-vdW-DF2": -0.93}, "methods_on_its_sign": "they agree"}], "taking_off_an_atom": {"about": "The energy to take one atom of the surface into the gas, alone or with ligands from within 5 Å. PET-MAD-S ranked up to 12 unlike atoms that have enough within that reach, mostly with only their own and the nearest others, and DFT relaxed what the easiest of those left behind. That had no further search, so each value is an upper bound on its reaction's energy in this cell. A lone atom was taken from a modified site. Bonds and moves are net changes, since a like atom can drop into the hole. Only these products were tried.", "from_this_surface": [{"leaves_as": "Mo(g)", "its_unpaired_electrons_in_r²SCAN+rVV10": 6, "energy_eV": {"r²SCAN+rVV10": 6.33, "RPBE": 5.87, "rev-vdW-DF2": 6.98}, "methods_on_the_sign": "they agree", "bonds_cut": {"Mo–Mo": 7, "Mo–N": 2}, "net_bonds_gained_by_the_rest": {"Mo–N": 3}, "atoms_tried": 7, "largest_move_of_the_rest_Å": 1.32}], "from_the_starting_surface": [{"leaves_as": "Mo(g)", "its_unpaired_electrons_in_r²SCAN+rVV10": 6, "energy_eV": {"r²SCAN+rVV10": 7.62, "RPBE": 7.07, "rev-vdW-DF2": 8.24}, "methods_on_the_sign": "they agree", "bonds_cut": {"Mo–Mo": 6}, "atoms_tried": 1, "largest_move_of_the_rest_Å": 0.08}]}, "the_modified_layer": {"about": "All in r²SCAN+rVV10, as means over each group. For the surface's own atoms, two numbers are the values before and after the modification. Bonds are judged by distance. A back bond joins two of the starting surface's atoms, other than H and terminal groups, and counts as broken once it's 25% longer or another atom has gone into it. ICOHP (more negative for a stronger covalent bond, and not a bond energy) and the bond order ICOBI come from our DFT code's own, still provisional projection, and compare only between bonds of the same elements. Bader's charges are left out where their basins are in doubt. Löwdin's depend on the projection, and show only trends.", "added_atoms": [{"atoms": "4 N, bonded to 3 Mo", "height_over_those_Å": 1.06, "Bader_charge_e": -1.26, "Löwdin_charge_e": -0.65, "N–Mo": {"length_Å": 1.956, "range_Å": [1.93, 2.04], "ICOHP_eV": -5.59, "ICOBI": 0.83}}, {"atoms": "2 N, bonded to 4 Mo", "height_over_those_Å": 0.78, "Bader_charge_e": -1.38, "Löwdin_charge_e": -0.74, "N–Mo": {"length_Å": 2.058, "range_Å": [1.96, 2.2], "ICOHP_eV": -4.28, "ICOBI": 0.6}}], "lowest_and_highest_added_atom_over_the_starting_top_Å": [0.88, 1.24], "mean_distance_to_the_nearest_like_added_atom_Å": {"N": 3.35}, "the_surface's_atoms": [{"atoms": "4 Mo, bonded to 1 N of the added atoms", "rise_Å": -0.03, "Bader_charge_e": [-0.07, 0.27], "change_of_Löwdin_charge_e": 0.19, "back_bonds_an_atom": {"before": 6.0, "kept": 6.0}, "kept_back_bonds": {"to": "Mo", "length_Å": [2.695, 2.684], "ICOHP_eV": [-2.27, -2.08], "ICOBI": [0.627, 0.53]}}, {"atoms": "8 Mo, bonded to 2 N of the added atoms", "rise_Å": 0.17, "Bader_charge_e": [-0.07, 0.75], "change_of_Löwdin_charge_e": 0.45, "back_bonds_an_atom": {"before": 6.0, "kept": 6.0, "new": {"Mo": 0.8}}, "kept_back_bonds": {"to": "Mo", "length_Å": [2.695, 2.769], "ICOHP_eV": [-2.27, -1.69], "ICOBI": [0.627, 0.413]}}], "broken_back_bonds_in_the_cell": 0}, "levels_eV": {"work_function_before_and_after": {"r²SCAN+rVV10": [4.66, 5.16], "RPBE": [4.38, 4.91], "rev-vdW-DF2": [4.78, 5.33]}, "its_change": {"r²SCAN+rVV10": 0.5, "RPBE": 0.53, "rev-vdW-DF2": 0.55}}, "other_structures": {"others_that_r²SCAN+rVV10_relaxed_to_within_0.01_to_0.2_eV_a_cell": 0, "some_with_other_sites_or_bonds (which needn't be the next lowest)": [{"r²SCAN+rVV10_energy_above_this_one_eV_a_cell": 0.51, "added_atoms": "4 N bonded to 3 Mo; 1 N bonded to 2 Mo; 1 N bonded to 4 Mo. Broken bonds of the surface's own: 0."}, {"r²SCAN+rVV10_energy_above_this_one_eV_a_cell": 0.62, "added_atoms": "3 N bonded to 4 Mo; 2 N bonded to 3 Mo; 1 N bonded to 5 Mo. Broken bonds of the surface's own: 5."}]}, "structure": {"about": "Relaxed in r²SCAN+rVV10, in Cartesian Å, and without its 36 deepest atoms.", "cell": [[10.428, 0.0, 0.0], [-3.792, 8.044, 0.0], [0.0, 0.0, 28.0]], "added": ["N 2.55 1.97 12.04", "N 0.64 6.03 12.02", "N -1.37 3.31 12.00", "N 4.01 5.84 12.00", "N 6.58 7.94 11.69", "N 5.80 2.66 11.69"], "others": ["Mo 2.33 5.96 11.05", "Mo -0.39 4.68 11.05", "Mo 4.90 4.41 10.97", "Mo 9.59 1.71 10.97", "Mo 4.95 7.18 10.94", "Mo 7.43 3.43 10.94", "Mo 4.12 1.94 10.92", "Mo 1.56 0.74 10.92", "Mo 7.50 6.16 10.79", "Mo 6.59 0.81 10.79", "Mo 1.87 3.41 10.76", "Mo -0.01 7.40 10.75", "Mo 6.17 5.34 8.74", "Mo 8.07 1.32 8.74", "Mo 0.47 2.66 8.72", "Mo 3.34 4.02 8.72", "Mo 5.23 0.01 8.70", "Mo -1.44 6.70 8.70", "Mo 3.77 6.67 8.66", "Mo -1.85 4.02 8.66", "Mo 0.93 5.39 8.63", "Mo 2.84 1.36 8.61", "Mo 5.71 2.69 8.60", "Mo 6.62 8.03 8.60"]}, "run_times": ["r²SCAN+rVV10 relaxation of the starting surface in our DFT code, with other functionals' single points (60 atoms): 2,404 s on 16 vCPUs (AMD EPYC).", "r²SCAN+rVV10 relaxations of a gas in our DFT code, with other functionals' single points, 5 runs (1 to 4 atoms): 29 to 924 s each on 8 vCPUs (AMD EPYC, Intel Xeon).", "relaxations with the treatment undone, on the learned potential PET-MAD-S (1.6): 13 s on 32 vCPUs (AMD EPYC 9755).", "r²SCAN+rVV10 relaxations of the surfaces that products leave behind, in our DFT code, with other functionals' single points, 2 runs (59 to 65 atoms): 1,158 to 1,392 s each on 32 vCPUs (AMD EPYC, Intel Xeon).", "basin hopping on the learned potentials PET-MAD-XS and PET-MAD-S (1.6), 2 runs (66 atoms): 598 to 843 s each on 16 vCPUs (AMD EPYC, Intel Xeon).", "r²SCAN+rVV10 relaxations of a coverage's candidates in our DFT code, with other functionals' single points, 3 runs (66 atoms): 1,737 to 9,918 s each on 32 vCPUs (AMD EPYC 9755, Intel Xeon).", "relaxations with a learned potential, and not DFT (66 atoms): 2 s on one shared H100."]}